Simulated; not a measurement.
{"formula": "Ga2CrMoO6", "space_group": "C2/c", "property": "surface energy and band edges", "of": {"face": "(0 0 1)", "termination": "3 O, with Ga at 0.38 Å beneath it as cut"}, "method": {"name": "r²SCAN+U (U = 1 eV on Cr and 2.7 eV on Mo) on a slab, with HSE06 for the band edges that are marked so", "program": "dft", "known_error": "Magnets with a gap are untested, and on ten faces of other crystals ionisation energies were on average 0.8 eV too low in r²SCAN and 0.4 eV off in HSE06, and up to 1.7 and 1.1 too low. No slab in those tests had a U."}, "notes": ["The cut parts groups that share a corner in the crystal, and leaves the bridging O on only one of them. Such a face may bond again in a way that wasn't found, and lie much lower.", "The slab was started in the crystal's magnetic order, and no other was tried at the face.", "The band edges are the crystal's own, and leave out the face's states in the gap.", "The moments are sizes, for each element's outermost atoms, however deep those lie. Each is within a sphere whose radius is about 0.4 of its atom's shortest bond, so a change in that bond at the face changes the value by that alone.", "The cut breaks 4.6 Cr–O (2.03 Å), 4.6 Ga–O (1.84 Å) and 4.6 Mo–O (2.12 Å) bonds per nm², for the two new faces together.", "With a U, the d or f electrons at a face may have several states, and no other was sought.", "The slab is bare and stoichiometric. A learned potential (PET-OMat) chose its cut and starting positions, from which r²SCAN+U relaxed it, with its middle held. A reconstruction may have been missed.", "The remaining notes are on the crystal's structure and ground state.", "The gap in r²SCAN+U may be too narrow, but a U on Mo or W can also open a gap in a crystal that is really a metal.", "r²SCAN+U can choose the wrong magnetic order, or give one to a crystal that really has none."], "caution": "Some of these results are doubtful; see the notes after them.", "structure": {"cell": {"a": 9.673, "b": 8.916, "c": 5.314, "beta": 100.68}, "sites": [["Ga", "8f", 0.1916, 0.0929, 0.3077], ["Cr", "4e", 0, 0.4093, 0.25], ["Mo", "4e", 0, 0.7653, 0.25], ["O", "8f", 0.1107, 0.4183, 0.6134], ["O", "8f", 0.1153, 0.2564, 0.1286], ["O", "8f", 0.1338, 0.0755, 0.6168]], "relaxed_in": "r²SCAN+U (U = 1 eV on Cr and 2.7 eV on Mo)", "starting_structure": "a calculated one from the Alexandria database", "slab": {"atoms": 120, "thickness_A": 15.7, "surface_cell": {"a": 6.58, "b": 13.15, "gamma": 94.7}}}, "values": {"surface_energy_J_per_m2": 1.72, "ionisation_energy_eV": 5.81, "electron_affinity_eV": 3.28, "ionisation_energy_hse06_eV": 5.6, "electron_affinity_hse06_eV": 2.77, "gap_at_face_eV": 1.49, "filled_surface_states_above_valence_top_eV": 0.63, "empty_surface_states_below_conduction_bottom_eV": 0.42, "tensile_surface_stress_averaged_over_directions_N_per_m": 0.2, "outer_atoms_move_out_from_slab_middle_A": {"O": {"least": -0.08, "greatest": 0.04}}, "moment_within_spheres_of_topmost_atoms_μB": {"Mo": 1.52, "Cr": 2.27}, "their_moment_within_spheres_in_the_crystal_μB": {"Mo": 1.77, "Cr": 2.4}}, "ground_state": {"method": "r²SCAN+U", "program": "dft", "energy_above_hull_meV_per_atom": 7, "magnetic_order": "antiferromagnetic"}, "notes_on_the_results": {"notes": ["Those differ slightly, which adds to the error of any difference between the runs, and can by itself fail a check."]}, "run_times": {"this_property": ["The learned potential PET-OMat, first guess at the structure, which DFT may not use (40 atoms): 8 s on 4 vCPUs (Intel Xeon).", "The learned potential PET-OMat, screening and relaxations of candidate slabs, 4 runs: from 2.1 min (at most 96 atoms, 1 face) to 8.3 min (at most 200 atoms, 9 faces) on 16 vCPUs, summing to 15 min.", "r²SCAN+U relaxation in a fixed cell, 6 runs (spin-polarised, cell with vacuum): from 34 s (40 atoms, 12 k-points, 5 steps) to 5.8 min (200 atoms, 4 k-points, 5 steps) on 16 vCPUs, summing to 16 min.", "r²SCAN+U single point, 12 runs (spin-polarised): from 29 s (40 atoms, 16 k-points, cell with vacuum) to 14 min (200 atoms, 8 k-points, cell with vacuum) on 16 vCPUs, summing to 31 min.", "r²SCAN+U single point with band energies, 4 runs (spin-polarised): from 20 s (40 atoms, 16 k-points, bands at 1 k-point) to 23 min (200 atoms, 8 k-points, bands at 22 k-points, cell with vacuum) on 16 vCPUs, summing to 30 min.", "HSE06 single point with band energies (40 atoms, 16 k-points, bands at 2 k-points, spin-polarised): 68 s on 32 vCPUs (Intel Xeon).", "PBEsol+U single point (40 atoms, 9 k-points, spin-polarised): 22 s on 4 vCPUs (AMD EPYC).", "HSE06 single point (40 atoms, 16 k-points, spin-polarised): 10 min on 16 vCPUs (AMD EPYC).", "HSE06 single point, 3 runs (spin-polarised, cell with vacuum): from 2.1 min (80 atoms, 2 k-points) to 9.2 min (120 atoms, 3 k-points) on 16 vCPUs, summing to 15 min.", "Together these used 32 vCPU-hours.", "These runs were for 3 cuts of its faces together."]}}